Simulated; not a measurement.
{"formula": "Co3C", "space_group": "Pnma", "property": "magnetocrystalline anisotropy and orbital moments", "method": {"name": "r²SCAN with spin–orbit coupling, in the projected form, by second variation, summed by tetrahedra, without the spins' canting", "program": "dft", "known_error": "On 20 ferromagnetic metals in our tests, given their measured structures and orders, it had the measured easy direction for 16 and the anisotropy constant within a factor of two for 10, but another order can reverse its sign. r²SCAN has no unique form for spins that can tilt. On 60 random magnets with small cells, in the DFT code but with smearing, older PAW data and coarser k-meshes, the spin–orbit part in its multicollinear form, which we trust less, differed from the projected form's by a median of 21%, and had the other sign for 6."}, "notes": ["The anisotropy field is 2K/M, the magnetic hardness is √(K/μ₀M²), and the bound on the energy product is for a coercivity as large as that field.", "The anisotropy is for 0 K, and includes the dipolar energy. We haven't tested the orbital moments against measurements.", "An element's sites are numbered as they come in the structure.", "The remaining notes are on the crystal's structure and ground state.", "r²SCAN puts the magnetic metals Cr, Fe and Co too low in energy beside many of their compounds, so one that has been made can seem unstable, most of all where that element is among its competing phases.", "r²SCAN can give a metal moments that are too large, or that the real one lacks, and can choose the wrong order."], "caution": "The crystal's structure or ground state is in some doubt; see the notes after the results.", "values": {"anisotropy_constant_MJ_per_m3": 0.71, "anisotropy_energy_meV_per_magnetic_atom": 0.053, "easy_axis": "a", "hard_axis": "c", "direction_is_clear_of_the_k_point_error": true, "anisotropy_field_T": 1.4, "magnetic_hardness_parameter": 0.74, "bound_on_the_energy_product_kJ_per_m3": 322, "spin_magnetisation_T": 1.27, "orbital_moments_μB": {"spins along a": {"Co1": 0.061, "Co2": 0.045, "C": -0.001}, "spins along b": {"Co1": 0.033, "Co2": 0.051, "C": -0.002}}}, "structure": {"cell": {"a": 4.898, "b": 6.645, "c": 4.432}, "sites": [["Co", "4c", 0.0361, 0.25, 0.1594], ["Co", "8d", 0.1822, 0.0695, 0.6657], ["C", "4c", 0.3795, 0.25, 0.9444]], "relaxed_in": "r²SCAN", "starting_structure": "a calculated one from the Materials Project"}, "ground_state": {"method": "r²SCAN", "program": "dft", "energy_above_hull_meV_per_atom": 234, "magnetic_order": "ferromagnetic"}, "notes_on_the_results": {"notes": ["Spin–orbit coupling is added to the collinear state by second variation. In r²SCAN the spin moments within atomic spheres are Co1 1.33, Co2 1.38, C −0.05 μB.", "The easiest direction is a. Spins along b cost 0.053 meV per magnetic atom more, and along c, the hardest, 0.068. The barrier between the first two is K = 0.71 MJ/m³, to within about 0.03 from the k-points and how they are summed.", "In meV per magnetic atom, the energy along b less that along a is made of +0.050 from spin–orbit coupling in second variation with smearing, +0.004 from removing the smearing and −0.001 from the dipolar fields between the atoms (without a sample's shape). Half the change in each element's spin–orbit energy is Co +0.051, C +0.000. That splits what two elements cause together equally between them, and would add up to the first part if second order were exact.", "Orbital moments are means over a site's atoms, projected on orthogonalised (Löwdin) atomic orbitals, in second variation, and positive where parallel to the atom's spin.", "The dipolar part is summed over the spin density of the run without spin–orbit coupling. It leaves out each atom's field on itself, taking an atom to be all the points that lie nearest to it. With touching spheres as the atoms, it would be −0.002 meV per magnetic atom, in place of −0.001.", "In its projected form, r²SCAN sees the spin density only along the direction that is being tested, so a tilt of the spins away from that direction has no exchange field. Symmetry lets the spins cant when they lie along some of these directions. The projected form leaves out the energy of that canting, which can exceed the whole anisotropy, and reverse its sign.", "The finest k-mesh has 3,200 points. The directions' energies are summed on it by tetrahedra, which have no smearing but converge more slowly with the k-mesh. The density, the spin and orbital moments and the elements' shares have a Gaussian smearing of 0.1 eV. The PAW data and the cutoff, of 561 eV, are the defaults of the DFT code.", "The remaining notes are on the crystal's structure and ground state.", "Learned potentials relaxed some other structures of this formula and put them higher, and DFT didn't calculate them, so one may still be lower."]}, "run_times": {"this_property": ["r²SCAN single point (16 atoms, 400 k-points, spin-polarised): 41 s on 8 vCPUs (Intel Xeon).", "NumPy and SciPy, dipolar sum over the spin density: 6 s on 8 vCPUs (Intel Xeon).", "r²SCAN single point with force-theorem magnetic anisotropy, continued from the converged state (16 atoms, 400 k-points, 3,200-point k-mesh for the non-self-consistent bands, spin-polarised): 7.5 min on 8 vCPUs (Intel Xeon).", "Together these used 66 vCPU-minutes."]}}